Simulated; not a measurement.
{"formula": "AgAsS2O8", "space_group": "R-3", "property": "phonon spectrum", "method": {"name": "harmonic phonons by finite displacements in r²SCAN", "program": "Our DFT code for the forces and phonopy 4.13 for the dynamical matrices, with our own scripts for the force constants, their interpolation and the sums", "known_error": "In our tests of r²SCAN, 11 of 136 crystals with a measured structure had an imaginary mode, and in 7 crystals whose lowest mode was at 20i to 73i cm⁻¹, VASP's lay within 9 cm⁻¹ of it. Those tests had phonopy's usual interpolation, and not this one, which hasn't been tested against measurement. It's least sure for the softest sound waves, which it can make too stiff or too soft, above all in layers, chains or molecules."}, "notes": ["The force constants are from frozen waves at 4 distinct wavevectors, on a superlattice that is at least 9 Å across.", "The LO–TO splitting is from Born charges and ε∞ found by perturbation theory in our DFT code with r²SCAN.", "The optical frequencies at Γ are without the shift of the longitudinal modes.", "The zone's boundary is listed only where a wave doubles the cell.", "A negative frequency is an imaginary one.", "Wavevectors q are in the reciprocal axes of the conventional cell.", "The remaining notes are on the crystal's structure and ground state.", "r²SCAN puts Cu's and Ag's filled d levels too high, so such a compound's gap is typically 0.8 to 1.5 eV too narrow, and can close."], "caution": "Some of these results are doubtful; see the notes after them.", "structure": {"cell": {"a": 4.82, "c": 21.869}, "sites": [["Ag", "3a", 0, 0, 0], ["As", "3b", 0, 0, 0.5], ["S", "6c", 0, 0, 0.2491], ["O", "6c", 0, 0, 0.3154], ["O", "18f", 0.002, 0.2925, 0.2255]], "relaxed_in": "r²SCAN", "starting_structure": "a calculated one from the Alexandria database"}, "values": {"has_imaginary_modes": true, "most_imaginary_frequency_cm-1": -161, "most_imaginary_at": "q = (1/2, 0, 1/2)", "highest_frequency_cm-1": 1255, "optical_frequencies_at_gamma_cm-1": [-141, -141, 36, 45, 45, 131, 131, 133, 133, 166, 171, 171, 181, 264, 311, 407, 407, 438, 438, 555, 568, 587, 587, 601, 601, 931, 931, 937, 976, 1003, 1003, 1174, 1250], "highest_longitudinal_frequency_at_gamma_cm-1": 1255, "frequencies_at_zone_boundary_cm-1": {"q = (1/2, 0, 1/2)": [-161, -141, -10, 36, 38, 54, 88, 95, 111, 130, 132, 136, 169, 170, 181, 193, 248, 252, 413, 419, 433, 443, 556, 558, 598, 603, 605, 607, 939, 949, 961, 969, 1010, 1123, 1186, 1203], "q = (0, 1/2, 1)": [-145, -123, -48, 36, 39, 43, 49, 81, 103, 113, 131, 150, 160, 172, 184, 200, 254, 257, 414, 426, 428, 442, 555, 558, 600, 601, 601, 611, 943, 951, 958, 962, 1012, 1114, 1198, 1202], "q = (0, 0, 3/2)": [-105, -105, 34, 34, 58, 64, 80, 80, 89, 89, 135, 135, 150, 150, 169, 172, 312, 345, 415, 415, 431, 431, 569, 573, 588, 588, 600, 600, 931, 931, 964, 976, 1003, 1003, 1250, 1255]}, "dispersion_cm-1": {"(ζ, 0, 0)": {"ζ = 0": [-141, -62, 0, 0, 0, 36, 45, 48, 131, 133, 133, 166, 171, 171, 181, 264, 277, 311, 407, 419, 438, 438, 555, 568, 587, 598, 601, 601, 931, 937, 976, 1003, 1003, 1100, 1174, 1250], "ζ = 1/2*": [-154, -138, 13, 35, 36, 50, 80, 89, 109, 125, 131, 143, 166, 171, 181, 194, 248, 254, 415, 418, 433, 442, 556, 558, 599, 602, 604, 609, 940, 949, 960, 968, 1010, 1120, 1189, 1203], "ζ = 3/4*": [-116, -66, 19, 34, 45, 63, 70, 71, 111, 120, 123, 144, 158, 166, 170, 226, 251, 274, 417, 422, 432, 437, 552, 563, 591, 599, 600, 616, 933, 940, 954, 994, 1017, 1063, 1213, 1228], "ζ = 3/2": [-145, -123, -48, 36, 39, 43, 49, 81, 103, 113, 131, 150, 160, 172, 184, 200, 254, 257, 414, 426, 428, 442, 555, 558, 600, 601, 601, 611, 943, 951, 958, 962, 1012, 1114, 1198, 1202]}, "(ζ, ζ, 0)": {"ζ = 0": [-141, -62, 0, 0, 0, 36, 45, 48, 131, 133, 133, 166, 171, 171, 181, 264, 277, 311, 407, 419, 438, 438, 555, 568, 587, 598, 601, 601, 931, 937, 976, 1003, 1003, 1100, 1174, 1250], "ζ = 1/3*": [-106, -100, -32, 43, 45, 47, 68, 98, 104, 123, 124, 155, 158, 168, 171, 203, 231, 235, 417, 421, 434, 438, 556, 556, 590, 603, 609, 612, 942, 942, 965, 1003, 1004, 1095, 1192, 1194], "ζ = 1/2": [-145, -123, -48, 36, 39, 43, 49, 81, 103, 113, 131, 150, 160, 172, 184, 200, 254, 257, 414, 426, 428, 442, 555, 558, 600, 601, 601, 611, 943, 951, 958, 962, 1012, 1114, 1198, 1202]}, "(0, 0, ζ)": {"ζ = 0": [-141, -141, 0, 0, 0, 45, 45, 78, 131, 131, 133, 133, 166, 171, 171, 181, 311, 345, 407, 407, 438, 438, 568, 574, 587, 587, 601, 601, 931, 931, 964, 976, 1003, 1003, 1250, 1255], "ζ = 3/4*": [-122, -122, 29, 29, 36, 44, 44, 74, 123, 123, 134, 134, 158, 158, 166, 177, 311, 345, 411, 411, 435, 435, 569, 573, 588, 588, 600, 600, 931, 931, 964, 976, 1003, 1003, 1250, 1255], "ζ = 3/2": [-105, -105, 34, 34, 58, 64, 80, 80, 89, 89, 135, 135, 150, 150, 169, 172, 312, 345, 415, 415, 431, 431, 569, 573, 588, 588, 600, 600, 931, 931, 964, 976, 1003, 1003, 1250, 1255]}}, "density_of_states": {"bin_width_cm-1": 100, "percent_of_modes": [16, 20, 7, 0, 11, 11, 6, 0, 0, 11, 4, 4, 3], "percent_imaginary": 6.6}, "mean_frequency_cm-1": null, "zero_point_energy_meV_per_atom": null, "vibrational_entropy_J_per_K_mol_atoms": null, "isochoric_heat_capacity_J_per_K_mol_atoms": null}, "ground_state": {"method": "r²SCAN", "program": "our DFT code", "energy_above_hull_meV_per_atom": 73, "magnetic_order": "none"}, "notes_on_the_results": {"notes": ["For the interpolation, each force constant, apart from the dipoles' part, which is summed by Ewald's method, is shared among its pair's periodic images, with weights that fall as the seventh power of their distance, and the shares are then adjusted to meet Born and Huang's conditions of rotational invariance and zero stress. That leaves the modes at the superlattice's own wavevectors as they were calculated.", "There are imaginary modes at 4 of the 4 wavevectors that were calculated. The lowest calculated mode is 161i cm⁻¹ at q = (1/2, 0, 1/2). It has 75% of its kinetic energy on O and 20% on As. O moves furthest. So the crystal would distort at 0 K, unless zero-point motion prevents it. Heat can make such a structure stable, which harmonic phonons can't show.", "The sums over the modes don't count as values, since they need every mode to be real. With every imaginary mode, which is 6.6% of all, taken as a real one of the same size, the sums over the zone give a mean frequency of 440 cm⁻¹, a zero-point energy of 81.8 meV per atom, and at 298 K an entropy of 23.8 and a heat capacity of 17.1 J/(K·mol of atoms). The lowest gap in the spectrum runs from 345 to 407 cm⁻¹.", "The dispersion's lines are in the reciprocal axes of the conventional cell, and run from Γ up to the wave that doubles the primitive cell. A point with * is interpolated, which is least sure for the lowest branches, and can make a real mode imaginary, or an imaginary one real. At ζ = 0 the longitudinal modes have their shift for that direction. On a superlattice under 10 Å across, a low mode with * can be off by half or more, as one was in our test of HfVGe."]}, "run_times": {"this_property": ["Our DFT code, r²SCAN single point, 15 runs (12 atoms, 128 k-points): 13 to 25 s each on 4 vCPUs, summing to 4.8 min.", "Our DFT code, r²SCAN single point, 45 runs (24 atoms, 64 k-points): 9 to 19 s each on 16 vCPUs (AMD EPYC), summing to 10 min.", "Our DFT code, r²SCAN DFPT permittivity and Born charges with their ground state (12 atoms, 81 k-points, further k-points of its own for the field's response): 10 s on 16 vCPUs (AMD EPYC).", "phonopy, phonon spectrum and thermal properties from given force constants (12 atoms): 18 s on 4 vCPUs (Intel Xeon).", "phonopy, phonon spectrum and thermal properties from given force constants (12 atoms): 30 s on 1 vCPU (Intel Xeon).", "phonopy, phonon density of states from given force constants (12 atoms): 13 s on 1 vCPU (Intel Xeon).", "phonopy, phonon dispersion from given force constants (12 atoms): 1 s on 1 vCPU (Intel Xeon).", "Together these used 3.2 vCPU-hours."]}}